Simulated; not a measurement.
{"formula": "FeAlF6", "space_group": "P-31c", "property": "refractive index and optical absorption", "method": {"name": "r²SCAN+U by independent particles, moved to HSE06's gap, without excitons, local fields, phonons or spin–orbit coupling", "program": "dft", "known_error": "We have no test on magnets, and in our tests on 54 other crystals with direct gaps over 1.2 eV, it missed the refractive index measured below the gap by 3% on average."}, "notes": ["In a magnet one shift for all transitions is crude, and those within an ion's own shell, which colour many such crystals, are missing.", "The onsets share the error of HSE06's gap. In our tests on 44 magnetic insulators of 3d metals, HSE06 missed the measured gap, mostly an edge of absorption, by 0.7 eV on average, and was usually too wide.", "Coordinates of k are in the reciprocal axes of the conventional cell.", "The remaining notes are on the crystal's structure and ground state.", "In our tests on five chlorides and bromides, the gap in r²SCAN with a U was up to 1.5 eV too narrow. We have tested no fluoride, whose gap may be several eV too narrow.", "r²SCAN+U can choose the wrong magnetic order, or give one to a crystal that really has none."], "caution": "The crystal's structure or ground state is in some doubt; see the notes after the results.", "values": {"refractive_index_at_long_wavelengths": 1.5, "electronic_permittivity": 2.25, "refractive_index_at_589_nm": 1.51, "refractive_index_at_589_nm_by_polarisation": {"across c": 1.51, "along c": 1.53}, "birefringence_at_long_wavelengths": 0.017, "birefringence_at_589_nm": 0.019, "abbe_number": 48, "onset_of_direct_absorption_at_1_per_μm_eV": 5.56, "onset_above_band_gap_eV": 0.01, "onset_of_direct_absorption_at_10_per_μm_eV": 5.69, "direct_absorption_at_589_nm_per_μm": 0, "efficiency_of_an_ideal_solar_cell_0.5_μm_thick_by_direct_absorption_percent": 0.0}, "structure": {"cell": {"a": 4.797, "c": 8.834}, "sites": [["Fe", "2c", "1/3", "2/3", 0.25], ["Al", "2b", 0, 0, 0], ["F", "12i", 0.0319, 0.3223, 0.1187]], "relaxed_in": "r²SCAN+U (U = 2.5 eV on Fe)", "starting_structure": "a calculated one from the Alexandria database"}, "ground_state": {"method": "r²SCAN+U", "program": "dft", "energy_above_hull_meV_per_atom": 30, "magnetic_order": "antiferromagnetic"}, "notes_on_the_results": {"notes": ["Every transition is moved up by 1.40 eV, which makes the least direct gap 5.55 eV, as in HSE06. That is also its band gap.", "The transition across r²SCAN+U's least direct gap, at a point near k = (0.67, −0.33, 0.27), is weak: its Kane energy 2|p|²/m is 0.02 eV, as a mean over polarisations (0.00 across c and 0.06 along c). No transition at that point up to 3.0 eV higher has a mean Kane energy of 1 eV.", "The polarisations' onsets lie close together: their spread, from where one reaches 1 per μm to where all do, is 0.03 eV.", "Up to 13 eV, the mean ε₂, smoothed by 0.1 eV, has peaks of 1.5 at 6.1 eV, 1.4 at 7.2 eV and 1.3 at 9.6 eV.", "The remaining notes are on the crystal's structure and ground state.", "Another structure of this formula, one from Alexandria in space group R-3, lies 17 meV per atom below the crystal."]}, "run_times": {"this_property": ["HSE06 single point with band energies (16 atoms, 48 k-points, bands at 4 k-points, spin-polarised): 62 s on 16 vCPUs (AMD EPYC).", "r²SCAN+U single point with independent-particle optics (16 atoms, 320 k-points, 113 bands, k·p interpolation between the k-points, spin-polarised): 31 s on 16 vCPUs (AMD EPYC).", "r²SCAN+U single point with independent-particle optics (16 atoms, 320 k-points, 1 k-point for the optics, 36 empty bands, spin-polarised): 27 s on 16 vCPUs (AMD EPYC).", "Together these used 32 vCPU-minutes."]}}